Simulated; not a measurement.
{"formula": "Y(SH)2I", "space_group": "P2_1/m", "property": "effective masses", "method": {"name": "r²SCAN+rVV10 without spin–orbit coupling or phonons, as the bare bands' conductivity masses, averaged over each edge's carriers at 300 K", "program": "The DFT code and BoltzTraP2 26.3.1", "known_error": "In our tests against HSE06 with spin–orbit coupling, r²SCAN's mean masses were 8% off for the electrons of 12 semiconductors and 13% off for the holes of nine, which were mostly too light."}, "notes": ["The layers lie in the ab plane.", "A carrier's mass is the harmonic mean over directions.", "The distance to the next band is the least at one k-point, among the states within 0.1 eV of the edge.", "Spin–orbit coupling on its heavy atoms can change the masses markedly.", "The remaining notes are on the crystal's structure and ground state.", "The gap in r²SCAN+rVV10 is typically 20 to 30% too narrow, by our tests.", "With spin–orbit coupling a gap in r²SCAN+rVV10 is usually too narrow, so it needn't be nearer the real one than the gap without."], "structure": {"cell": {"a": 7.805, "b": 4.057, "c": 7.985, "beta": 102.16}, "sites": [["Y", "2e", 0.2259, 0.25, 0.3794], ["H", "2e", 0.1267, 0.25, 0.8211], ["H", "2e", 0.6633, 0.25, 0.257], ["S", "2e", 0.0381, 0.25, 0.6567], ["S", "2e", 0.6048, 0.25, 0.4041], ["I", "2e", 0.7181, 0.25, 0.9068]], "relaxed_in": "r²SCAN+rVV10", "starting_structure": "a calculated one, made by putting other elements into a structure from the Materials Project or the Crystallography Open Database and relaxing it with the learned potential PET-OMat"}, "values": {"electron_mass_mₑ": 0.77, "electron_masses_by_direction_mₑ": {"along b": 0.45, "at 12° from [10−1]": 1.0, "at 11° from [101]": 1.4}, "electron_mass_within_layers_mₑ": 0.64, "electron_density_of_states_mass_mₑ": 0.84, "effective_density_of_conduction_states_at_300_K_per_cm3": 1.9e+19, "conduction_bottom_at": "Γ", "distance_to_the_next_conduction_band_eV": 0.71, "hole_mass_mₑ": 1.8, "hole_masses_by_direction_mₑ": {"at 2° from the normal to the bc plane": 1.4, "at 2° from c": 1.8, "along b": 2.6}, "hole_mass_within_layers_mₑ": 1.9, "hole_density_of_states_mass_mₑ": 2.6, "effective_density_of_valence_states_at_300_K_per_cm3": 1e+20, "valence_top_at": "Γ", "distance_to_the_next_valence_band_eV": 0.0}, "ground_state": {"method": "r²SCAN+rVV10", "program": "dft", "energy_above_hull_meV_per_atom": 0, "magnetic_order": "none"}, "run_times": {"this_property": ["r²SCAN+rVV10 single point with band energies, 5 runs (12 atoms, 36 k-points): from 6 s (bands at 66 k-points) to 12 s (bands at 287 k-points) on 16 vCPUs (AMD EPYC), summing to 49 s.", "r²SCAN+rVV10 single point with band energies (12 atoms, 36 k-points, bands at 20 k-points): 10 s on 4 vCPUs (AMD EPYC).", "BoltzTraP2, band interpolation and Boltzmann transport (12 atoms, 5 bands, 597 irreducible k-points): 25 s on 4 vCPUs (Intel Xeon).", "Together these used 15 vCPU-minutes."]}}